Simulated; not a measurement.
{"formula": "Sc2Fe6Ge3", "space_group": "P-62m", "property": "magnetic moments under pressure", "method": {"name": "r²SCAN, from cells of slightly less and more volume with the shape and atoms relaxed, at 0 K", "program": "dft", "known_error": "In our tests of r²SCAN on three strongly magnetic metals, the net moment's fall with pressure was within 12% of the measured one in two of them, but three times too small in YFe₂, and in 29 crystals whose d ln m/d ln V was 1 or more, another meta-GGA found no magnetic order in half, and typically differed by a factor of two in the rest."}, "notes": ["The remaining notes are on the crystal's structure and ground state.", "r²SCAN puts the magnetic metals Cr, Fe and Co too low in energy beside many of their compounds, so one that has been made can seem unstable, most of all where that element is among its competing phases.", "r²SCAN can give a metal moments that are too large, or that the real one lacks, and can choose the wrong order."], "caution": "The crystal's structure or ground state is in some doubt; see the notes after the results.", "structure": {"cell": {"a": 6.925, "c": 3.96}, "sites": [["Sc", "2c", "1/3", "2/3", 0], ["Fe", "3f", 0.196, 0, 0], ["Fe", "3g", 0.7598, 0, 0.5], ["Ge", "3g", 0.4104, 0, 0.5]], "relaxed_in": "r²SCAN", "starting_structure": "a calculated one from the Alexandria database"}, "values": {"log_moment_slope_with_log_volume": 0.94, "hydrostatic_bulk_modulus_GPa": 108}, "ground_state": {"method": "r²SCAN", "program": "dft", "energy_above_hull_meV_per_atom": 120, "magnetic_order": "antiferromagnetic"}, "notes_on_the_results": {"notes": ["With 2% less and more volume (steps of 0.02 in ln V), and the shape and atoms relaxed, in the same magnetic order, the pressure changes by +2.28 and −2.05 GPa, which is a bulk modulus of 108 GPa. Each 1% of volume changes a by 0.38% and c by 0.24%.", "The integral of the spin density's size, which is 1.58 μB per atom, changes by −1.90% when squeezed and by +1.86% when stretched, so d ln m/d ln V is 0.94.", "The remaining notes are on the crystal's structure and ground state.", "In its magnetic order, a distortion strains the crystal by up to 0.5% and shifts atoms by up to 0.05 Å, which is averaged out in the structure that is given."]}, "run_times": {"this_property": ["r²SCAN relaxation in a fixed cell, 8 runs (22 atoms, 270 k-points, spin-polarised): from 86 s (3 steps) to 5.5 min (5 steps) on 16 vCPUs (Intel Xeon), summing to 20 min."]}}